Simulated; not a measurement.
{"formula": "Ca2Pt3AuSn4", "space_group": "P-4m2", "property": "plasma frequency and Fermi velocity", "method": {"name": "r²SCAN", "program": "The DFT code and BoltzTraP2 26.3.1", "known_error": "In our tests on 28 metals, its plasma frequencies missed the measured ones by 13% in the median and were mostly too high, most of all in the magnets Fe and FeSn, at 1.7 and 2.6 times the measured."}, "notes": ["BoltzTraP2 interpolated the bands from 228 irreducible k-points. The sums over the Fermi surface are at 300 K, without spin–orbit coupling. The plasma frequency is Drude's, unscreened. All electrons are taken to have one mean free path λ, which isn't calculated. Correlations that make electrons heavier are left out."], "structure": {"cell": {"a": 4.603, "c": 10.74}, "sites": [["Ca", "2g", 0, 0.5, 0.243], ["Pt", "1a", 0, 0, 0], ["Pt", "2g", 0, 0.5, 0.6267], ["Au", "1b", 0.5, 0.5, 0], ["Sn", "1c", 0.5, 0.5, 0.5], ["Sn", "1d", 0, 0, 0.5], ["Sn", "2g", 0, 0.5, 0.8686]], "relaxed_in": "r²SCAN", "starting_structure": "a calculated one from the Alexandria database"}, "values": {"plasma_frequency_eV": 4.75, "rms_fermi_velocity_1e5_m_per_s": 7.08, "resistivity_times_mean_free_path_1e-16_ohm_m2": 16.0, "lowest_plasma_frequency_eV": 2.83, "highest_plasma_frequency_eV": 5.46, "resistivity_times_mean_free_path_along_best_axis_1e-16_ohm_m2": 12.1, "resistivity_times_mean_free_path_along_worst_axis_1e-16_ohm_m2": 44.8}, "ground_state": {"method": "r²SCAN", "program": "dft", "energy_above_hull_meV_per_atom": 60, "magnetic_order": "none"}, "notes_on_the_results": {"notes": ["The plasma frequency is 5.46 eV in the ab plane and 2.83 along c, with a root mean square of 4.75. On their own k-mesh, these sums have 0.39 states per eV and atom at the Fermi level.", "The resistivity times λ is 12.1 × 10⁻¹⁶ Ω m² in the ab plane and 44.8 along c, with a harmonic mean of 16.0."]}, "run_times": {"this_property": ["r²SCAN single point with band energies (10 atoms, 196 k-points, bands at 40 k-points): 26 s on 4 vCPUs (AMD EPYC).", "r²SCAN single point with band energies, 4 runs (10 atoms, 196 k-points): from 9 s (bands at 105 k-points) to 48 s (bands at 320 k-points) on 16 vCPUs (AMD EPYC), summing to 1.9 min.", "BoltzTraP2, band interpolation and Boltzmann transport, 3 runs (10 atoms, 7 bands): from 5 s (40 irreducible k-points) to 7 s (228 irreducible k-points) on 4 vCPUs (Intel Xeon), summing to 19 s.", "Together these used 34 vCPU-minutes."]}}